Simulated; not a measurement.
{"formula": "Sr2Ag7Al12", "space_group": "P-6", "property": "plasma frequency and Fermi velocity", "method": {"name": "r²SCAN", "program": "The DFT code and BoltzTraP2 26.3.1", "known_error": "In our tests on 28 metals, its plasma frequencies missed the measured ones by 13% in the median and were mostly too high, most of all in the magnets Fe and FeSn, at 1.7 and 2.6 times the measured."}, "notes": ["BoltzTraP2 interpolated the bands from 180 irreducible k-points. The sums over the Fermi surface are at 300 K, without spin–orbit coupling. The plasma frequency is Drude's, unscreened. All electrons are taken to have one mean free path λ, which isn't calculated. Correlations that make electrons heavier are left out."], "values": {"plasma_frequency_eV": 3.72, "rms_fermi_velocity_1e5_m_per_s": 5.39, "resistivity_times_mean_free_path_1e-16_ohm_m2": 20.9, "lowest_plasma_frequency_eV": 3.05, "highest_plasma_frequency_eV": 4.78, "resistivity_times_mean_free_path_along_best_axis_1e-16_ohm_m2": 12.9, "resistivity_times_mean_free_path_along_worst_axis_1e-16_ohm_m2": 30.3}, "structure": {"cell": {"a": 10.387, "c": 4.267}, "sites": [["Sr", "1a", 0, 0, 0], ["Sr", "1d", "1/3", "2/3", 0.5], ["Ag", "1e", "2/3", "1/3", 0], ["Ag", "3j", 0.0411, 0.4561, 0], ["Ag", "3k", 0.251, 0.2349, 0.5], ["Al", "3j", 0.131, 0.7487, 0], ["Al", "3j", 0.3754, 0.1955, 0], ["Al", "3k", 0.0244, 0.2826, 0.5], ["Al", "3k", 0.55, 0.4186, 0.5]], "relaxed_in": "r²SCAN", "starting_structure": "a calculated one from the Alexandria database"}, "ground_state": {"method": "r²SCAN", "program": "dft", "energy_above_hull_meV_per_atom": 57, "magnetic_order": "none"}, "notes_on_the_results": {"notes": ["The plasma frequency is 3.05 eV in the ab plane and 4.78 along c, with a root mean square of 3.72. On their own k-mesh, these sums have 0.35 states per eV and atom at the Fermi level.", "The resistivity times λ is 30.3 × 10⁻¹⁶ Ω m² in the ab plane and 12.9 along c, with a harmonic mean of 20.9."]}, "run_times": {"this_property": ["r²SCAN single point with band energies, 5 runs (21 atoms, 144 k-points): from 28 s (bands at 30 k-points) to 1.8 min (bands at 320 k-points) on 16 vCPUs (Intel Xeon), summing to 4.2 min.", "BoltzTraP2, band interpolation and Boltzmann transport, 3 runs (21 atoms, 10 bands): from 4 s (30 irreducible k-points) to 6 s (180 irreducible k-points) on 4 vCPUs (AMD EPYC), summing to 15 s.", "Together these used 69 vCPU-minutes."]}}